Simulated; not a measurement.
{"material": "amorphous Ge₂₇Ga₁₄Si₁₃Te₄₆", "family": "infrared chalcogenide glasses", "design": {"base": "Te", "second": "Si", "second_percent": 13, "third": "Ge", "third_percent": 27, "fourth": "Ga", "fourth_percent": 14}, "nominal_atomic_percent": {"Ga": 14.0, "Ge": 27.0, "Si": 13.0, "Te": 46.0}, "method": "One cell of this glass, which learned potentials quenched from the melt and DFT then relaxed. One cell's values scatter about the glass's. The melts were cooled under a load, which was chosen to bring six trial glasses near their measured densities. So fast a quench leaves more disorder than a real glass has, and the composition may really crystallise or unmix. VASP then calculated the cells in r²SCAN+rVV10 at one k-point, without spin. A cell counts as relaxed if no force is over 0.15 eV/Å. A learned potential proposes how the ions follow a strain or a field, and directions in which it slides are pinned. That can leave one cell's modulus a fifth too high. The moduli are Voigt's averages, an upper bound. Neighbours are counted within 0.4 Å of the sum of their covalent radii but not across four-membered rings, and their means are over the atoms. The mean bond length averages each kind of bond's median. The formation energy is from the elements' crystals and molecules, whose runs had their own cutoff and k-meshes, with no correction. The electrons' responses are plain r²SCAN's. The spectrum is of independent electrons on a finer mesh, with the empty bands raised by HSE06's shift. Tauc's line is fitted where α is 100,000 to 400,000 per cm. The index is at 1550 nm, from that spectrum alone. The index leaves out the defects' absorption, below the Tauc gap or under 0.25 eV in r²SCAN. A nearly gapless cell's index can be a fifth from the others'.", "check_against_measurements": {"summary": "Against measurements on chalcogenide films and glasses, this method's mean error, and its root-mean-square error in a change, were: density 3% low and 4% (32 cases, and 1 with no value); Young's modulus 14% low and 20% (32 cases); index 7% high and 11% (18 cases); dielectric constant κ 4% high and 24% (8 cases, and 2 with no value); Tauc gap 22% low and 29% (27 cases). Over amorphous materials of all sorts, they were 1% high and 2% for 50 bond lengths, and 1% high and 13% for 53 coordination numbers. Between like materials the Tauc gap did no better than predicting no change. There were too few cases to judge dielectric constant κ. No formation energy or thermal conductivity was compared.", "properties": {"density": {"bar": "met", "least_change_taken_as_resolved": "10%"}, "Young's modulus": {"bar": "missed, with an error in a change of 20%, against a bar of 13% and 44% for predicting no change", "least_change_taken_as_resolved": "22%"}, "refractive index": {"bar": "missed, with an error in a change of 11%, against a bar of 3.5% and 22% for predicting no change", "least_change_taken_as_resolved": "13%"}, "mean bond length": {"bar": "missed, with an error in a change of 2.7% among films, against a bar of 2% and 22% for predicting no change", "least_change_taken_as_resolved": "4%"}, "mean coordination number": {"bar": "missed, with an error in a change of 13% (15% among films), against a bar of 10% and 69% for predicting no change", "least_change_taken_as_resolved": "17%"}}, "failed": {"Tauc gap, between like materials": "an error in a change of 29%, against a bar of 9% and 24% for predicting no change"}}, "atoms_in_the_cell": {"Ga": 14, "Ge": 27, "Si": 13, "Te": 46}, "density_g_per_cm3": 5.077, "youngs_modulus_gpa": 39.354, "mean_coordination": 3.2, "mean_bond_length_angstrom": 2.592, "formation_energy_ev_per_atom": -0.021, "static_dielectric_constant": 17.928, "refractive_index": 4.025, "tauc_gap_ev": 0.638, "bulk_modulus_gpa": 25.864, "shear_modulus_gpa": 15.787, "electronic_dielectric_constant": 12.822, "hse06_gap_between_levels_at_gamma_ev": 0.719, "failures": [], "structure_from_the_learned_potential": {"cubic_cell_side_angstrom": 14.345, "positions_angstrom": {"Ga": [[13.24, 11.386, 6.151], [8.223, 1.565, 10.636], [4.12, 11.381, 0.332], [5.826, 2.003, 7.474], [8.565, 6.865, 5.11], [6.235, 4.104, 10.048], [2.356, 9.054, 6.854], [4.273, 6.784, 4.153], [7.993, 10.513, 8.862], [11.581, 6.518, 2.138], [11.119, 8.161, 7.856], [13.017, 4.593, 8.13], [0.792, 12.724, 2.413], [7.484, 7.549, 7.22]], "Ge": [[2.305, 1.538, 14.322], [4.298, 0.859, 1.378], [5.682, 2.302, 3.035], [11.487, 3.047, 9.33], [11.065, 10.411, 6.731], [1.744, 5.703, 12.744], [4.442, 9.797, 10.295], [1.763, 2.44, 7.69], [13.757, 5.643, 13.57], [9.141, 9.294, 1.149], [0.85, 4.301, 3.752], [3.828, 5.703, 6.313], [9.168, 0.072, 7.068], [5.205, 6.883, 7.936], [2.529, 12.201, 12.992], [0.932, 11.878, 9.369], [11.111, 10.394, 2.675], [7.676, 5.53, 2.239], [1.346, 8.043, 2.906], [13.1, 3.502, 0.311], [11.727, 0.556, 12.327], [4.495, 5.887, 10.044], [10.511, 0.915, 2.879], [10.607, 13.913, 5.084], [8.042, 0.578, 0.15], [1.978, 5.529, 10.265], [3.865, 3.233, 6.591]], "Si": [[10.766, 4.044, 11.412], [7.472, 10.035, 12.841], [2.842, 7.811, 13.033], [2.389, 10.871, 11.002], [9.399, 2.07, 8.582], [11.287, 2.723, 13.277], [13.083, 14.007, 14.095], [4.496, 9.159, 7.988], [0.007, 1.456, 0.694], [1.703, 6.74, 6.79], [0.994, 10.963, 7.164], [4.651, 7.745, 11.561], [0.327, 6.284, 8.626]], "Te": [[9.208, 13.929, 12.242], [9.477, 6.535, 0.536], [7.718, 3.876, 7.73], [8.942, 8.12, 9.431], [5.586, 1.488, 10.087], [13.506, 8.541, 8.896], [12.012, 6.216, 11.671], [2.605, 12.726, 6.14], [0.971, 8.929, 11.784], [10.892, 5.726, 7.066], [8.676, 4.367, 4.286], [3.502, 8.891, 0.841], [3.315, 3.706, 13.293], [6.826, 7.603, 12.759], [12.87, 13.937, 6.313], [6.778, 11.322, 0.51], [14.255, 0.764, 3.106], [2.768, 5.779, 2.238], [3.567, 12.828, 2.514], [0.151, 11.853, 14.228], [6.48, 10.186, 6.731], [6.701, 14.225, 6.263], [6.649, 7.712, 3.255], [9.599, 11.398, 4.728], [1.283, 3.025, 10.177], [11.182, 13.201, 1.219], [3.435, 9.337, 4.424], [3.162, 2.376, 4.273], [9.429, 2.75, 0.619], [5.653, 0.5, 13.484], [7.961, 14.232, 2.659], [13.475, 7.721, 0.789], [10.902, 8.014, 4.169], [6.459, 11.43, 10.866], [13.131, 11.804, 10.645], [2.373, 0.225, 12.054], [9.954, 10.01, 13.006], [14.033, 2.996, 6.273], [8.179, 3.996, 11.897], [5.892, 4.165, 1.011], [12.484, 0.66, 9.876], [14.325, 6.672, 4.961], [2.239, 14.188, 8.46], [13.85, 10.717, 3.627], [10.006, 12.187, 8.573], [12.26, 4.075, 2.717]]}}, "structure_relaxed_by_dft": {"cubic_cell_side_angstrom": 14.422, "positions_angstrom": {"Ga": [[13.315, 11.432, 6.253], [8.246, 1.585, 10.697], [4.13, 11.395, 0.348], [5.81, 2.0, 7.572], [8.608, 6.848, 5.165], [6.281, 4.166, 10.097], [2.369, 9.111, 6.873], [4.197, 6.757, 4.146], [8.081, 10.502, 8.882], [11.635, 6.617, 2.118], [11.194, 8.14, 7.921], [13.09, 4.588, 8.201], [0.759, 12.779, 2.395], [7.552, 7.505, 7.296]], "Ge": [[2.313, 1.598, 14.366], [4.258, 0.898, 1.39], [5.651, 2.306, 3.054], [11.493, 3.051, 9.387], [11.134, 10.415, 6.783], [1.78, 5.733, 12.784], [4.49, 9.825, 10.334], [1.753, 2.498, 7.748], [13.854, 5.667, 13.607], [9.204, 9.504, 1.183], [0.777, 4.312, 3.791], [3.837, 5.718, 6.355], [9.155, 0.023, 7.135], [5.244, 6.921, 7.97], [2.585, 12.253, 13.046], [0.999, 11.914, 9.398], [11.231, 10.369, 2.748], [7.716, 5.559, 2.256], [1.305, 8.113, 2.893], [13.188, 3.539, 0.296], [11.787, 0.595, 12.435], [4.514, 5.922, 10.072], [10.586, 0.94, 2.917], [10.607, 13.987, 5.134], [8.056, 0.713, 0.162], [1.998, 5.565, 10.296], [3.879, 3.273, 6.644]], "Si": [[10.8, 4.082, 11.462], [7.514, 10.107, 12.86], [2.884, 7.857, 13.083], [2.461, 10.932, 11.043], [9.408, 2.053, 8.612], [11.354, 2.785, 13.342], [13.195, 14.113, 14.192], [4.501, 9.19, 8.01], [0.028, 1.504, 0.693], [1.719, 6.792, 6.841], [1.059, 11.056, 7.164], [4.685, 7.776, 11.611], [0.329, 6.298, 8.663]], "Te": [[9.24, 14.064, 12.365], [9.491, 6.727, 0.584], [7.724, 3.861, 7.75], [9.008, 8.102, 9.506], [5.574, 1.58, 10.212], [13.582, 8.564, 8.93], [12.125, 6.214, 11.655], [2.62, 12.879, 6.165], [1.027, 8.988, 11.81], [10.998, 5.716, 7.055], [8.767, 4.353, 4.283], [3.513, 8.904, 0.853], [3.384, 3.74, 13.311], [6.88, 7.661, 12.776], [12.91, 13.976, 6.324], [6.807, 11.41, 0.449], [14.367, 0.792, 3.101], [2.68, 5.788, 2.201], [3.521, 12.891, 2.486], [0.151, 11.935, 14.264], [6.545, 10.171, 6.768], [6.634, 14.211, 6.479], [6.628, 7.682, 3.344], [9.694, 11.431, 4.748], [1.242, 3.07, 10.227], [11.334, 13.282, 1.266], [3.415, 9.334, 4.441], [3.151, 2.365, 4.347], [9.547, 2.839, 0.669], [5.643, 0.481, 13.613], [8.056, 14.311, 2.614], [13.593, 7.741, 0.759], [10.986, 8.02, 4.24], [6.509, 11.456, 10.856], [13.285, 11.887, 10.67], [2.402, 0.207, 12.132], [10.006, 10.115, 13.076], [14.095, 3.009, 6.296], [8.225, 3.996, 11.978], [5.898, 4.211, 1.042], [12.537, 0.685, 9.987], [14.413, 6.716, 4.98], [2.318, 14.34, 8.495], [13.917, 10.772, 3.693], [10.083, 12.173, 8.632], [12.325, 4.162, 2.682]]}}, "run_times": ["melt and quench on a learned NEP in LAMMPS, and an anneal on PET-MAD-S 1.6, 6 runs (100 atoms): 1,150 to 1,248 s each on 4 vCPUs (AMD EPYC).", "r²SCAN+rVV10 relaxation in VASP, 6 runs (100 atoms): 273 to 587 s each on 16 vCPUs (AMD EPYC, Intel Xeon).", "r²SCAN response to a field in VASP, 2 runs (100 atoms): 1,452 to 2,458 s each on 16 vCPUs (AMD EPYC, Intel Xeon).", "r²SCAN+rVV10 force constants in VASP, 2 runs (100 atoms): 619 to 756 s each on 16 vCPUs (AMD EPYC).", "r²SCAN+rVV10 elastic constants in VASP, 6 runs (100 atoms): 592 to 1,948 s each on 16 vCPUs (AMD EPYC, Intel Xeon).", "HSE06 levels in VASP, 4 runs (100 atoms): 164 to 214 s each on 16 vCPUs (AMD EPYC, Intel Xeon).", "r²SCAN optical spectrum in VASP, 4 runs (100 atoms): 373 to 1,082 s each on 16 vCPUs (AMD EPYC, Intel Xeon).", "r²SCAN response to a field in VASP, with no result, 2 runs: 61 to 99 s each on 16 vCPUs (AMD EPYC, Intel Xeon)."]}